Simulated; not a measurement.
{"formula": "InVO4", "space_group": "Cmcm", "property": "relaxed structure and ground state", "method": {"name": "RPBE", "program": "dft", "in_general": "The crystal is relaxed with density functional theory in a plane-wave PAW code, using RPBE, a GGA functional, with spin. DFT starts from a learned potential's guess (PET-MAD or PET-OMat) where that lies near the starting structure, and from the starting structure too where the guess goes far. A few collinear magnetic orders are tried wherever a moment survives, and the relaxation keeps the starting symmetry unless such an order lowers it. All this is at 0 K, for perfectly ordered crystals, without zero-point energy, spin–orbit coupling, a Hubbard U or long-range dispersion forces."}, "structure": {"cell": {"a": 5.837, "b": 8.833, "c": 6.822}, "sites": [["In", "4a", 0, 0, 0], ["V", "4c", 0, 0.3547, 0.25], ["O", "8f", 0, 0.2439, 0.0508], ["O", "8g", 0.2439, 0.9688, 0.25]], "relaxed_in": "RPBE", "starting_structure": "a measured one from the Crystallography Open Database", "before_relaxation": {"space_group": "Cmcm", "cell": {"a": 5.765, "b": 8.542, "c": 6.592}, "sites": [["In", "4a", 0, 0, 0], ["V", "4c", 0, 0.3626, 0.25], ["O", "8f", 0, 0.2503, 0.0434], ["O", "8g", 0.2407, 0.9787, 0.25]]}}, "values": {"volume_Å3_per_atom": 14.65, "density_g_per_cm3": 4.34, "formation_energy_eV_per_atom": -1.937, "band_gap_eV": 2.87, "least_direct_gap_eV": 2.98, "magnetic_order": "none"}, "measured": ["Measured at an unlisted temperature: a = 5.765 Å, b = 8.542 Å and c = 6.592 Å (Touboul and Tolédano, Acta Crystallographica B 36, 240, 1980; COD 2106117). The relaxed volume is 8.3% larger. In the measured cell, the relaxed fractional coordinates put every atom within 0.09 Å of its measured place."], "notes_on_the_results": {"notes": ["Relaxed InVO₄: space group Cmcm, 12 atoms in the primitive cell, 14.65 Å³ per atom, 4.34 g/cm³", "Neighbours: In has 6 O (2 at 2.18 and 4 at 2.24 Å) [InO₆ octahedron, angles 79 to 101°]. V has 4 O (2 at 1.67 and 2 at 1.80 Å) [VO₄ tetrahedron]. O1 has 1 V at 1.67 Å and 1 In at 2.18 Å (V–O–In 135°). O2 has 1 V at 1.80 Å and 2 In at 2.24 Å. The shortest In–In distance is 3.41 Å and In–V 3.57 Å.", "Formation energy: −1.937 eV per atom, from tetragonal In (space group I4/mmm), bcc V (space group Im-3m) and O₂ molecules.", "Magnetism: no moments survive from a start with parallel spins.", "Band gap (RPBE): 2.87 eV, indirect, from Γ to a point near k = (0.28, 1, 0). The least direct gap is 2.98 eV, at the zone-boundary point k = (0, 1, 0). Here k is in the reciprocal axes of the conventional cell."]}, "run_times": {"this_calculation": ["RPBE single point, 2 runs (12 atoms): 15 s (240 k-points) and 24 s (60 k-points, spin-polarised) on 4 vCPUs (Intel Xeon).", "RPBE relaxation (12 atoms, 60 k-points, 7 steps): 51 s on 4 vCPUs (Intel Xeon).", "RPBE single point with band energies, 2 runs (12 atoms, 48 k-points): 5 s (bands at 16 k-points) and 12 s (bands at 78 k-points) on 4 vCPUs (Intel Xeon).", "Together these used 7.1 vCPU-minutes."]}}